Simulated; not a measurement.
{"formula": "La3Au5", "space_group": "Fdd2", "property": "relaxed structure and formation energy", "method": {"name": "r²SCAN", "program": "our DFT code", "known_error": "On alloys and other crystals with few anions or none in our tests, it missed measured formation enthalpies by 0.05 eV per atom and volumes by 1.5% on average. Its competing phases and elements may have used any of our builds. Put on one zero, their energies agreed within 0.13 meV per atom in nine of ten, but about one magnetic run in fifty ended in another state."}, "notes": ["A learned potential took the relaxation's first steps, and DFT finished it. No distortion of lower symmetry was looked for, except any that an order of spins or orbitals brings, so the crystal may be unstable against one.", "The values with spin–orbit coupling rest on a further run, with no atom moved. All the others leave it out. In our tests on six compounds, our DFT code and VASP differed by 0.01 eV per atom on average in the coupling's effect on the formation energy.", "The hull is built from a list of measured and predicted phases of these elements, in the same method. Most of those were relaxed by a learned potential and then loosely by DFT, which in a few left the potential's cell as it was.", "In our tests the cohesive energies of 22 transition metals missed by 0.4 eV per atom on average, and a compound carries its elements' errors in proportion.", "The states at the Fermi level are averaged over about 0.1 eV.", "A label such as La1 counts that element's sites, in the structure's order.", "The formation energy is relative to double hcp La and fcc Au.", "Our list of phases has no other structure of this formula, so none was compared."], "structure": {"cell": {"a": 6.027, "b": 17.724, "c": 15.174}, "sites": [["La", "8a", 0, 0, 0], ["La", "16b", 0.0459, 0.1661, 0.508], ["Au", "8a", 0, 0, 0.4388], ["Au", "16b", 0.0403, 0.1639, 0.0856], ["Au", "16b", 0.0908, 0.1913, 0.9002]], "relaxed_in": "r²SCAN", "before_relaxation": {"source": "a calculated one from the Alexandria database", "space_group": "Fdd2", "cell": {"a": 6.108, "b": 17.948, "c": 14.945}, "sites": [["La", "8a", 0, 0, 0], ["La", "16b", 0.0476, 0.1675, 0.5091], ["Au", "8a", 0, 0, 0.4455], ["Au", "16b", 0.0375, 0.1642, 0.0862], ["Au", "16b", 0.0915, 0.192, 0.8977]]}}, "values": {"formation_energy_eV_per_atom": -0.851, "energy_above_hull_meV_per_atom": 42, "cohesive_energy_eV_per_atom": 4.46, "band_gap_eV": 0.0, "states_at_fermi_level_per_eV_per_atom": 0.61, "unenhanced_sommerfeld_coefficient_mJ_per_K2_per_mol_of_atoms": 1.44, "density_g_per_cm3": 11.49, "volume_Å3_per_atom": 25.33, "magnetic_order": "none", "formation_energy_with_spin_orbit_eV_per_atom": -0.868, "band_gap_with_spin_orbit_eV": 0.0, "states_at_fermi_level_with_spin_orbit_per_eV_per_atom": 0.65, "dimensions_of_bonding": 3, "is_polar": true, "nearest_neighbours_Å": {"Au–Au": 2.78, "La–Au": 3.12}, "neighbours": {"La1": "10 Au (8 at 3.15 to 3.24 and 2 at 3.75 Å) and 2 La at 4.02 Å", "La2": "10 Au at 3.12 to 3.70 Å and 2 La at 3.86 and 4.02 Å", "Au1": "4 Au (2 at 2.80 and 2 at 3.51 Å, the nearest two 112° apart) and 6 La (2 at 3.14, 2 at 3.15 and 2 at 3.35 Å)", "Au2": "3 Au (1 at 2.78, 1 at 2.80 and 1 at 2.87 Å) and 6 La at 3.19 to 3.32 Å", "Au3": "4 Au (3 at 2.78 to 2.87 and 1 at 3.51 Å) and 6 La (4 at 3.12 to 3.24 and 2 at 3.70 to 3.75 Å)"}, "lowest_mixture_of_other_formulas": [{"formula": "LaAu2", "space_group": "P6/mmm", "share_of_atoms": 0.562, "formation_energy_eV_per_atom": -0.885, "structure_is_by_analogy": true}, {"formula": "La3Au4", "space_group": "R-3", "share_of_atoms": 0.438, "formation_energy_eV_per_atom": -0.904, "structure_is_by_analogy": true}], "energy_above_that_mixture_meV_per_atom": 42}, "notes_on_the_results": {"notes": ["The relaxed crystal is itself among the listed phases, one from Alexandria.", "No lower state came from starting with parallel or opposed spins."]}, "run_times": {"relaxation_and_ground_state": ["The learned potential PET-MAD, first guess at the structure, which DFT may not use (16 atoms): 15 s on 4 vCPUs (AMD EPYC).", "Our DFT code, r²SCAN single point, 2 runs (16 atoms): 29 s (81 k-points, light settings) and 35 s (24 k-points, spin-polarised) on 4 vCPUs.", "Our DFT code, r²SCAN single point, 10 runs (16 atoms): from 14 s to 42 s (both of those: 81 k-points, spin-polarised, light settings) on 16 vCPUs, summing to 4.2 min.", "Our DFT code, r²SCAN relaxation (16 atoms, 108 k-points, 6 steps): 42 s on 16 vCPUs (AMD EPYC).", "Our DFT code, r²SCAN single point with band energies (16 atoms, 160 k-points, bands at 121 k-points): 57 s on 16 vCPUs (AMD EPYC).", "Our DFT code, r²SCAN single point with density of states (16 atoms, 75 k-points, 600-point k-mesh for the density of states): 31 s on 16 vCPUs (AMD EPYC).", "Our DFT code, r²SCAN+SOC single point with density of states (16 atoms, 75 k-points, 600-point k-mesh for the density of states): 2.1 min on 16 vCPUs (AMD EPYC).", "Together these used 2.4 vCPU-hours."]}}